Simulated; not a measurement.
{"formula": "HgBeTe2", "space_group": "P-4m2", "property": "spin–orbit splittings at the band edges", "method": {"name": "r²SCAN with spin–orbit coupling", "program": "dft", "known_error": "In our tests on 11 semiconductors with no atom heavier than tellurium, r²SCAN's split-off energies were typically 5% under the measured ones (in Carrier and Wei, arXiv:cond-mat/0403409), while its gaps are usually too narrow, and its spin splittings have had only one test against measurement (Sakano et al., arXiv:1205.3005)."}, "notes": ["The bands, and so the gap, were made self-consistent with spin–orbit coupling, with no atom moved.", "Coordinates of k are in the reciprocal axes of the conventional cell.", "The remaining notes are on the crystal's structure and ground state.", "Without spin–orbit coupling, a narrow gap in r²SCAN+rVV10 of a compound of Sb, Te, Hg or Tl can be too wide as well as too narrow.", "With spin–orbit coupling a gap in r²SCAN+rVV10 is usually too narrow, so it needn't be nearer the real one than the gap without."], "caution": "Some of these results are doubtful; see the notes after them.", "structure": {"cell": {"a": 4.238, "c": 6.248}, "sites": [["Hg", "1a", 0, 0, 0], ["Be", "1c", 0.5, 0.5, 0.5], ["Te", "2g", 0, 0.5, 0.2919]], "relaxed_in": "r²SCAN+rVV10", "starting_structure": "a calculated one from the Open Quantum Materials Database"}, "values": {"r²SCAN_gap_without_the_coupling_eV": 0.77, "r²SCAN_gap_with_the_coupling_eV": 0.52, "valence_top_at": "Γ", "conduction_bottom_at": "near k = (0.49, 0.49, 0)", "valence_spin_splitting_meV": 0, "valence_spin_splitting_coefficient_α_eV_Å": 0.12, "conduction_spin_splitting_meV": 6, "conduction_spin_splitting_coefficient_α_eV_Å": 0.26}, "ground_state": {"method": "r²SCAN+rVV10", "program": "dft", "energy_above_hull_meV_per_atom": 52, "magnetic_order": "none"}, "notes_on_the_results": {"notes": ["r²SCAN's gap with the coupling, 0.52 eV, is well under HSE06's with spin–orbit coupling, 0.92, which can make the spin splittings many times too large.", "Without the coupling, the valence edge at Γ has three levels within 744 meV. With it, the second pair of levels there lies 305 meV lower than the first, and the third 1.26 eV lower. The closest fit to one threefold level has a split-off energy of 864 meV. That doesn't count as a value, since levels so far apart may be unrelated, and fit by chance.", "Without the coupling, the conduction edge isn't a threefold level that lies clear of the other bands, so it gets no split-off energy.", "Spins at the valence edge: the band's two branches lie within 1 meV of each other. Near Γ they part by 2αk, with a linear coefficient α of 0.12 eV Å across [0 0 1] and next to nothing along it. The two branches carry next to no spin.", "Spins at the conduction edge: the band's two branches lie 5.7 meV apart. The edge lies 0.011 Å⁻¹ from M, where time reversal makes them meet, and 1.5 meV lower than the band there. Near M they part by 2αk, with a linear coefficient α of 0.26 eV Å across [0 0 1] and next to nothing along it. The spins turn the opposite way to k as k goes round the point, in Dresselhaus's pattern. Their component along any one axis makes up at most 50% of their squared length, with each direction of k weighted by its splitting squared. Rashba's pattern makes up 0% of the spins' squared length, with the same weights."]}, "run_times": {"this_property": ["r²SCAN single point, 2 runs (4 atoms): 6 s (96 k-points) and 11 s (384 k-points) on 4 vCPUs.", "r²SCAN single point with band energies, 2 runs (4 atoms, 192 k-points): 8 s (bands at 13 k-points) and 14 s (bands at 123 k-points) on 4 vCPUs.", "r²SCAN+SOC single point with band energies (4 atoms, 150 k-points, with a search for the band edges over many further k-points): 12 s on 16 vCPUs (AMD EPYC).", "Together these used 5.8 vCPU-minutes."]}}